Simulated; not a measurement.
{"property": "binding of a point defect to a dislocation", "host": "InP", "host_structure": "zinc-blende", "dislocation": "perfect 60° dislocation", "burgers_vector": "1/2⟨110⟩, 4.18 Å long", "line": "⟨110⟩", "glide_plane": "{111}", "core": "In core", "form": "glide set, with a 5/7 ring and a single period (rings as seen along the line)", "defect": "Se in place of P", "series": ["Substitutes for P, and its vacancy, at the perfect 60° dislocation (In core) in InP, by defect", "Se in place of P at the dislocations of InP, by dislocation"], "definition": "The defect's energy in the perfect crystal less that at its best place found at the core, each over the same cell without it, so that a positive value means attraction. The defect is defined by the atoms added and removed, and may take any shape. The main value has the Fermi level at the middle of each method's own gap, and on each side the charge that HSE06 makes stable there, among those found. The cores' own bands keep their filling.", "cell": "A periodic cell of 576 atoms, 16.7 Å long along the line, has two straight dislocations of opposite sign. Each lies 20 Å from the nearest other, and the cell was strained to cancel its mean stress, except along the line. They were begun undissociated, and the cell is too small for widely split partials. The two cores are chemically unlike, and can carry opposite charges, which shifts each one's electrostatic potential. One dislocation takes the defect.", "method": "Plane-wave PAW DFT in our DFT code, at 0 K, with no vibrations or spin–orbit coupling. Every run has a cutoff of 330 eV (the middle of its fade, and below the program's default for many elements) and Gaussian smearing of 0.01 eV. r²SCAN relaxed the structures, at its own lattice. The values in HSE06 and a dielectric-dependent r²SCAN hybrid (10.3% exact exchange, which is 1/ε∞ in r²SCAN) are single points on those. Each supercell's energy follows our DFT code's search for lower electronic states, magnetic ones included. The reference is a perfect supercell of 576 atoms with the same length along the line. Forces are under 0.02 eV/Å, at the k-point (¼, ¼, ¼). Charged cells have Kumagai and Oba's correction, with r²SCAN's static permittivity (a mean of 12.7), and the two cells are aligned by the potential at the atoms farthest from the cores. A charge counts only where our own test finds its carriers bound to the defect, and not spread through the cell or along a core. A carrier that only a hybrid's own relaxation would trap is missed.", "search": "At the core the learned potential PET-MAD made 57 relaxations, from unlike sites and from random leaps. At each charge of the main search another learned potential relaxed 37 starts. DFT relaxed 27 structures: the lowest of those and some sites picked for their strain or bonding, and at other charges its own lowest and some with a bond opened. The perfect crystal was searched likewise, with 4 in DFT.", "known_errors": "This kind of calculation missed its small check against measurements. In Si, r²SCAN binds neutral O 44% and neutral B 90% more strongly than measured, and neutral Au 53% more weakly, though measurements average over sites. A weaker check of sites, mostly against images of nitride alloys, passed with 9 of 10: in eight cases in GaN, AlN and diamond (four from one experiment) r²SCAN puts the solute on the observed side of the core, as its size alone would, and in GaN it picks the dislocation that gathers more Al, but not the one that gathers more Mg. Binding energies in other hosts, and the charge levels, are unchecked. In 15 repeats, a cell with 1.8 times the atoms changed r²SCAN's binding by 0.025 eV (3%) on average, and by up to 0.08 eV (20%) for a charged dopant in GaAs. In 5, a longer line changed it by 0.016 eV (1%) on average. In 29 random cases, two searches from different seeds, one twice as wide and neither with exchanges of atoms, gave main values within 0.05 eV in 25. For a vacancy and an interstitial in SiC they differed by 0.6 and 0.7 eV (19 and 66%). In 6 cases the energy at some charge differed by over 0.1 eV, so the other charges and the levels are less sure. On 67 bindings in 14 semiconductors, r²SCAN in VASP differed by 0.024 eV (2%) on average, and at most by 0.18 eV (43%), for Cu in InP. That leaves out five in which VASP ended in another spin state, and those in which it gave no value. In 58 tests of r²SCAN, PBEsol and RPBE on small cells, these settings gave forces within 0.5% of those at 600 eV with the default cores.", "doubts": ["A charged defect's binding here includes the electrostatic potential of a charged line, which depends on the distance to the other core, and in a real crystal on its screening."], "charge": {"at_the_core": 1, "in_the_perfect_crystal": 1}, "binding_energy_eV": {"r²SCAN": 0.07, "HSE06": 0.06, "dielectric-dependent r²SCAN hybrid": 0.07}, "agreement": "All find attraction. They span 0.01 eV, or 15% of their mean size.", "by_charge": {"+1": {"r²SCAN at the core": "4 In at 2.67–2.73 Å, 0.0 μB", "r²SCAN in the perfect crystal": "4 In at 2.73 Å, 0.0 μB", "binding_eV": {"r²SCAN": 0.07, "HSE06": 0.06}}, "0": {"r²SCAN at the core": "4 In at 2.65–2.81 Å, 1.0 μB", "r²SCAN in the perfect crystal": "leaves electrons in a band"}, "−1": {"r²SCAN at the core": "4 In at 2.69–2.89 Å, 0.0 μB, but not stable while the clean core is neutral, so the core itself may hold these carriers", "r²SCAN in the perfect crystal": "leaves electrons in a band"}, "−3": {"r²SCAN at the core": "leaves electrons in a band", "r²SCAN in the perfect crystal": "not calculated"}}, "charge_levels": {"about": "Transitions between the charges that count, in eV above the perfect crystal's valence edge, so with no shallow, hydrogen-like ones. HSE06 has only the charges that r²SCAN makes stable, or nearly so, in or near its gap, at the core or in the crystal. The core's are given only within the window in which the clean core stays neutral, as judged by the clean array's bands and by opening or forming a bond to trap two carriers, with like trials of one.", "r²SCAN": {"crystal's_gap": 1.03, "in_the_perfect_crystal": "none found", "window": [0.22, 0.89], "at_the_core": "none found", "binding_eV_with_the_Fermi_level_at_the_window's_ends": [0.07, 0.1]}, "HSE06": {"crystal's_gap": 1.36, "in_the_perfect_crystal": "none found", "window": [0.24, 1.2], "at_the_core": {"+1/0": 1.16}, "binding_eV_with_the_Fermi_level_at_the_window's_ends": [0.06, 0.1]}}, "by_place": {"about": "r²SCAN's binding at each unlike place that it relaxed, with the charge +1 there and in the perfect crystal.", "columns": ["x from the core's middle (Å)", "y", "the clean site's volume (% over the crystal's)", "nearest atoms", "binding (eV)"], "rows": [[3.1, 3.4, -4.0, "4 In at 2.67–2.73 Å", 0.07], [3.6, -0.2, 0.2, "4 In at 2.64–2.83 Å", 0.01], [-0.4, 3.4, -4.7, "4 In at 2.68–2.72 Å", 0.0], [-5.7, -0.2, -0.3, "4 In at 2.66–2.82 Å", -0.02], [-10.0, 10.1, -0.1, "4 In at 2.73–2.74 Å", -0.02, "between the dislocations"], [0.1, -3.3, 14.2, "4 In at 2.72–3.11 Å", -0.04], [-3.8, -3.6, 3.0, "4 In at 2.75–2.85 Å", -0.05], [-2.2, -0.2, 0.7, "4 In at 2.62–2.85 Å", -0.13]]}, "structures_in_r²SCAN": {"about": "Of the main states. Atoms are given in Å from the guest, with z along the line, and at the core y normal to {111}. The crystal's nearest neighbours are 2.56 Å apart. A Löwdin charge depends on its basis, and suits only a comparison of the two places.", "clean_core": {"period_ang": 4.18, "in_8.35_ang_of_line": {"rings_of_3_4_5_or_7_atoms": {"5": 2, "7": 6}, "atoms_without_their_four_usual_neighbours": {"In bonded to 1 In and 2 P": 2, "In bonded to 1 In and 3 P": 2}}, "shortest_and_longest_bonds_ang": {"In–P": [2.48, 2.73], "In–In": [2.75, 2.75]}, "least_and_greatest_bond_angle_deg": [92, 144]}, "at_the_core": {"ang_from_the_core's_middle": 4.6, "side": "the extra half-plane's (compressed)", "clean_site's_Voronoi_volume_percent_over_the_crystal's": -4.0, "clean_site's_neighbours": {"In": 4}, "electron's_potential_energy_at_the_clean_site_over_the_far_atoms'_eV": 0.19, "nearest_atoms": "4 In at 2.67–2.73 Å", "ang_off_its_site": 0.03, "host_atoms_that_moved_over_0.3_bonds": 0, "Lowdin_charge_e": -0.18, "moment_added_to_the_cell_muB": 0.0, "charge_correction_eV": 0.06, "atoms": ["Se 0.00 0.00 0.00", "In -1.15 0.95 -2.21", "In 2.54 0.82 -0.17", "In -0.59 -2.65 -0.24", "In -1.19 0.98 2.26", "P 3.45 -0.21 1.92", "P -3.47 0.06 -1.95", "P 0.43 -3.57 1.83", "In -3.17 -2.28 -1.09", "P -3.49 0.01 2.21", "P -1.10 3.43 -2.02", "P 2.46 3.32 -0.07", "P 3.46 -0.21 -2.28", "P 0.03 -0.01 4.18", "P 0.03 -0.02 -4.22", "P -1.11 3.46 2.15", "P 0.47 -3.60 -2.36", "In 2.92 -2.73 1.75"]}, "in_the_perfect_crystal": {"nearest_atoms": "4 In at 2.73 Å", "ang_off_its_site": 0.0, "host_atoms_that_moved_over_0.3_bonds": 0, "Lowdin_charge_e": -0.18, "moment_added_to_the_cell_muB": 0.0, "charge_correction_eV": 0.06, "atoms": ["Se 0.00 0.00 0.00", "In -1.29 0.91 2.23", "In -1.29 0.91 -2.23", "In 2.58 0.91 0.00", "In 0.00 -2.73 0.00", "P 0.01 -0.01 -4.19", "P 0.01 -0.01 4.20", "P 1.22 -3.42 -2.11", "P -1.21 3.44 -2.09", "P 3.63 -0.01 -2.11", "P 3.63 -0.01 2.11", "P -3.64 -0.01 2.09", "P -2.44 -3.42 0.00", "P -3.64 -0.01 -2.09", "P 2.41 3.44 0.00", "P 1.22 -3.42 2.11", "P -1.21 3.44 2.09"]}}, "run_times": ["r²SCAN relaxation of the host alone in the dipole's cell, with a search for lower electronic states, in our DFT code (576 atoms): 53 s on one H200.", "a search of a defect's sites and shapes, with the learned potential PET-MAD, 2 runs (576 atoms): 222 to 279 s each on 16 vCPUs (AMD EPYC).", "r²SCAN relaxation of the defect in the dipole's cell, with a search for lower electronic states, in our DFT code, 27 runs (576 atoms): 55 to 180 s each on one H100.", "relaxations with a learned potential, and not DFT, 7 runs (576 atoms): 3 to 7 s each on one shared H100.", "r²SCAN relaxation of the host after the guest has left, in the dipole's cell, with a search for lower electronic states, in our DFT code, 4 runs (576 atoms): 57 to 69 s each on one H100.", "HSE06 single point of the defect in the dipole's cell, with a search for lower electronic states, in our DFT code, 4 runs (576 atoms): 132 to 140 s each on one H100.", "HSE06 single point of the host alone in the dipole's cell, with a search for lower electronic states, in our DFT code (576 atoms): 116 s on one H100.", "r²SCAN relaxation of carriers that the clean core traps, in the dipole's cell, with a search for lower electronic states, in our DFT code, 6 runs (576 atoms): 145 to 476 s each on one H100.", "HSE06 single point of carriers that the clean core traps, in the dipole's cell, with a search for lower electronic states, in our DFT code, 3 runs (576 atoms): 125 to 128 s each on one H100.", "dielectric-dependent r²SCAN hybrid single point of the defect in the dipole's cell, with a search for lower electronic states, in our DFT code (576 atoms): 172 s on one H100.", "dielectric-dependent r²SCAN hybrid single point of the host alone in the dipole's cell, with a search for lower electronic states, in our DFT code (576 atoms): 153 s on one H100.", "r²SCAN relaxation of the host alone in the perfect supercell, with a search for lower electronic states, in our DFT code (576 atoms): 46 s on one H100.", "r²SCAN relaxation of the defect in the perfect supercell, with a search for lower electronic states, in our DFT code, 4 runs (576 atoms): 55 to 66 s each on one H100.", "HSE06 single point of the defect in the perfect supercell, with a search for lower electronic states, in our DFT code (576 atoms): 143 s on one H100.", "HSE06 single point of the host alone in the perfect supercell, with a search for lower electronic states, in our DFT code (576 atoms): 111 s on one H200.", "dielectric-dependent r²SCAN hybrid single point of the defect in the perfect supercell, with a search for lower electronic states, in our DFT code (576 atoms): 184 s on one H100.", "dielectric-dependent r²SCAN hybrid single point of the host alone in the perfect supercell, with a search for lower electronic states, in our DFT code (576 atoms): 148 s on one H200."]}